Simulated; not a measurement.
{"title": "The resistivity that dilute Ag adds to Rh", "method": "Plane-wave PAW DFT in our DFT code, at 570 eV with a Fermi–Dirac smearing of 0.1 eV. In a small cell of 64 sites, r²SCAN relaxed each defect from one or more shaken starts with no symmetry, and the lowest end was searched for lower electronic and magnetic states in each functional but LAK, which is run without spin, and only where r²SCAN finds no moment. A moment that gains under 0.01 eV is dropped. That form, and up to two within 0.2 eV of it, were then relaxed with their symmetry held in a large cell of 216 sites at the crystal's own lattice, which chose between them. The resistivity is that of a lone defect in the infinite metal, to all orders in the large cell's self-consistent potential (on 4×4×4 k-points), and is averaged over its equivalent sites and orientations. One at.% is one defect for each 100 of the crystal's atoms. PBEsol, RPBE and LAK take the same structure, scaled to their own volume of the crystal. It's the cold, dilute limit, with no phonons, clusters or Kondo effect, and with no spin–orbit coupling unless that is named.", "our tests": "In our r²SCAN tests on about ten symmetric defects in six good metals, a denser mesh or a smearing of 0.04 eV changed the resistivity by at most 2%, and a cell of half the size by at most 4% (or 5% for one very weak scatterer). On 28 impurities' places, about twice as many fresh starts of the same kinds found nothing lower by more than about 0.01 eV, but other kinds of start often did. The functionals' spread is no bound on the error. Where H, B, C, N, O, F, P, S, Cl or Ar stands for a host atom, it was also searched from farther off that site. That found a lower form or pair at about one site in five, as their records say. Other guests had that search only in a few roomy hosts. About 600 of the searched sites also had a wider search in VASP, which led to a still lower form or pair at about 4% of them, so some of the rest probably have one too.", "lab check": "This method passed its lab check on elemental metals. The main method differed from the measured residual resistivities of 67 solutes and vacancies, in 12 elemental metals, by 30% on average, where our limit for passing is 35%. The 6 vacancies were off by a factor of 1.6 on average (5 too high), and the 12 solutes in cobalt by a factor of 1.6 on average (11 too low). The worst was a magnetic solute, too low by a factor of 4.9 in r²SCAN, but within a quarter in three other functionals. The main method differed from 6 less certain values, among them Ru's only two, by a factor of 2.3 on average. We found no measurement for Rh, Ir or a compound.", "host": {"formula": "Rh", "structure": "fcc", "space group": "Fm-3m (225)", "a, b and c in r²SCAN, Å": [3.802, 3.802, 3.802]}, "defects": [{"defect": "Ag on the Rh site", "the added resistivity in the dilute limit, in µΩ·cm per at.%, as a mean over directions": {"r²SCAN": 2.22, "PBEsol": 2.17, "RPBE": 2.25, "LAK": 2.31}, "the methods' range, as % of their mean": 6, "that resistivity from the small cell, in r²SCAN": {"relaxed": 2.24, "with the host's atoms left on their sites": 2.14}, "the relaxed defect, in r²SCAN": {"nearest atoms' distances from it, Å (and those of their sites in the perfect crystal)": ["12 Rh at 2.73 (2.69)"], "largest move of a host atom, Å": 0.04, "swelling of the crystal at a fixed number of sites, Å³, from the stress": 3.3, "Bader charge, e": 0.06}, "search": {"starts": 1}}], "series": ["The resistivity of Ag in place of an atom in conductors for wiring", "The resistivity of foreign atoms on the Rh site of Rh"], "structures, in r²SCAN": {"crystal": {"primitive vectors, Å": [[0.0, 1.9011, 1.9011], [1.9011, 0.0, 1.9011], [1.9011, 1.9011, 0.0]], "atoms, Å": ["Rh 0 0 0"], "supercell, in primitive vectors": [[6, 0, 0], [0, 6, 0], [0, 0, 6]]}, "Ag on the Rh site": {"place in the crystal, Å": [0.0, 0.0, 0.0], "nearest atoms, from there": ["Ag 0 0 0", "Rh 1.931 1.931 0", "Rh -1.931 -1.931 0", "Rh 1.931 0 1.931", "Rh 0 -1.931 1.931", "Rh -1.931 0 -1.931", "Rh 0 1.931 -1.931", "Rh 0 1.931 1.931", "Rh -1.931 0 1.931", "Rh -1.931 1.931 0", "Rh 0 -1.931 -1.931", "Rh 1.931 0 -1.931", "Rh 1.931 -1.931 0", "Rh 0 0 3.792", "Rh 0 3.792 0", "Rh -3.792 0 0", "Rh 3.792 0 0", "Rh 0 -3.792 0", "Rh 0 0 -3.792"]}}, "run_times": ["r²SCAN relaxation of the perfect crystal in our DFT code (1 atoms): 4 s on 8 vCPUs (AMD EPYC).", "r²SCAN relaxations from several starts, without symmetry, in our DFT code (64 atoms): 579 s on 16 vCPUs (AMD EPYC).", "r²SCAN search for lower electronic states in our DFT code (64 atoms): 456 s on 16 vCPUs (AMD EPYC).", "PBEsol stresses of the perfect crystal, for its volume, in our DFT code (1 atoms): 6 s on 8 vCPUs (AMD EPYC).", "PBEsol search for lower electronic states in our DFT code (64 atoms): 417 s on 16 vCPUs (Intel Xeon).", "RPBE stresses of the perfect crystal, for its volume, in our DFT code (1 atoms): 6 s on 8 vCPUs (AMD EPYC).", "RPBE search for lower electronic states in our DFT code (64 atoms): 126 s on 16 vCPUs (AMD EPYC).", "r²SCAN relaxation in our DFT code (216 atoms): 103 s on 16 vCPUs (AMD EPYC).", "r²SCAN residual resistivity in our DFT code, 3 runs (64 to 216 atoms): 38 to 757 s each on 16 vCPUs (AMD EPYC).", "PBEsol residual resistivity in our DFT code (216 atoms): 621 s on 16 vCPUs (AMD EPYC).", "RPBE residual resistivity in our DFT code (216 atoms): 449 s on 16 vCPUs (AMD EPYC).", "LAK stresses of the perfect crystal, for its volume, in our DFT code (1 atoms): 7 s on 8 vCPUs (AMD EPYC).", "LAK residual resistivity in our DFT code (216 atoms): 465 s on 16 vCPUs (AMD EPYC).", "r²SCAN single point on the perfect supercell in our DFT code, 2 runs (64 to 216 atoms): 8 to 53 s each on 16 vCPUs (AMD EPYC).", "PBEsol single point on the perfect supercell in our DFT code (216 atoms): 42 s on 16 vCPUs (AMD EPYC).", "RPBE single point on the perfect supercell in our DFT code (216 atoms): 40 s on 16 vCPUs (AMD EPYC).", "r²SCAN stresses of the perfect crystal, for its volume, in our DFT code (1 atoms): 9 s on 8 vCPUs (AMD EPYC)."]}